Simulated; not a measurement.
{"subject": "A step of wet etching: the Si–O bond of Si(OH)₂F–OSiH₃, attacked in water by water, helped by H₂PO₄⁻, with 3 further water molecules", "context": "The cluster is a free molecule that stands for one site of SiO₂, with no lattice to hold it. The etchant is met in phosphate buffers. Clusters and etchants are crossed systematically, so this needn't be a workable etch, and one step's rate isn't a film's etch rate.", "cluster_smiles": "O[Si:1](O)(F)[O:2][SiH3]", "etchant_smiles": "[OH2:3].[O-]P(O)(O)=O", "numbered_atoms": "1 is the centre, 2 leaves it, and 3 or an atom like it attacks. Protons on N, O, S and halogens are free to move, so the names are of the starting forms.", "total_charge": -1, "method": {"search": "A learned potential (OrbMol-v2), with a correction for the solvent that we fitted to DFT, searched at random for the complexes, intermediates and saddles, with protons passing directly or by way of the other molecules. It kept only paths on which the named etchant breaks the named bond, though a water may bind the centre too, and which leave the cluster's other bonds whole. So an attack by another of the molecules, on another bond or on a capping group may be faster. Most of that search ran on a quicker network that we taught to copy the potential, which then refined the lowest. All structures are closed shells, so no path by way of radicals, or of the solid's own electrons and holes, was searched.", "structures_and_vibrations": "B3LYP-D4 in PySCF, in a C-PCM continuum of water with SMD's radii (but at least 2 Å for metals), then converged the lowest candidates, followed each saddle downhill to both its ends by relaxations in short steps, and gave the vibrations, by differences of its forces. Its basis is def2-SVP on H to F, and def2-TZVP on heavier atoms without the main groups' f functions, with diffuse functions on N, chalcogens and halogens. Every structure, vibration and energy here is from DFT or beyond. ", "energies": "Final energies are single points by PySCF, in the def2-TZVPD basis with density fitting, in SMD's continuum of water at 25 °C, with SMD18's radii for Br and I and at least 2 Å for each metal. Elements past Kr have def2's scalar-relativistic core potentials, and there is no other relativity, no spin–orbit coupling and no counterpoise correction. The second continuum is C-PCM, with 1.2 times the van der Waals radii (1.32 Å for H, and at least 2.4 Å for metals) and no surface tensions. The values in a vacuum are on the same structures. There most ions with two or more negative charges don't bind their last electrons, which only the basis holds in. CCSD(T) is a composite estimate of its basis limit in a vacuum, with ωB97M-V's solvation energy added: Hartree–Fock in quadruple zeta, MP2's correlation extrapolated from triple and quadruple zeta (both by PySCF), and Psi4's DLPNO-CCSD(T) less its local MP2 in triple zeta, with its normal cut-offs, but for a tight one on pairs and looser ones on triples. The bases are jun-cc-pV(n+d)Z for H, B to F and Al to Cl, cc-pwCVnZ for the d block, and aug-cc-pwCVnZ less its highest diffuse shell for the heavier p block, with core potentials from Cu on. The d block's outer cores and the heavier p block's d shells are correlated, and other cores are frozen. On 14 small reactions of ours, the local approximation was 0.014 eV (0.6% of their mean size) from canonical CCSD(T) on average, and at most 0.04 eV (3%), and bound every complex a little too weakly.", "charges_and_bond_orders": "Charges, Wiberg's bond orders (both in intrinsic atomic orbitals) and frontier levels are ωB97M-V's in SMD. Atoms are numbered by their lines in that point's own structure, and angles are in degrees.", "free_energies": "A free energy adds to each method's energy the zero-point and thermal terms of a rigid rotor and harmonic oscillator, with Grimme's free-rotor entropy for soft modes, at 1 mol/L. Each state is the lowest arrangement that was found for it, with no symmetry number or entropy of conformers, so values are for one bond. Changes of conformer and of hydrogen bonds, the moves of protons away from an intermediate's centre or within the reactants' and products' complexes, and a metal's uptake of water are all taken to be fast.", "barriers_and_rates": "The barrier is the largest rise in free energy along the path, from the separate reactants, their complex, or any intermediate that is reached before that rise's top. B3LYP-D4, with estimated thermal terms, judges which minima off the path are so reached. But where such a minimum seemed deep enough to raise the barrier, and its way in lay within about 30 kJ/mol of that top, ωB97M-V at 25 °C settles it for all methods. Every method's barrier is along the path that is lowest by ωB97M-V, which needn't be its own lowest. Rates are Eyring's, with no tunnelling or recrossing. The continuum is that of pure water at 25 °C at every temperature, which is a rough stand-in for a hot or concentrated bath, and its own entropy is counted in the energy. Bringing molecules together costs a gas's entropy here, so a barrier from the separate reactants probably grows too fast with temperature, by roughly 15 kJ/mol in 100 K, and these rates give no reliable activation energy."}, "known_errors": "These calculations missed their check against measurements, in every method. On 31 measured rates of molecules in water, ωB97M-V's barriers are 13 kJ/mol (17%) off on average, which is over a hundredfold in rate. It orders 49 of 53 clearly different pairs of molecules' rates rightly, but its differences are about as far off as the measured ones are large. Against 19 etch rates of Si, Ge and their compounds, each taken as one site's barrier, it's 27 kJ/mol (30%) off, and orders only 16 of 21 clear pairs rightly, so it doesn't predict selectivities. Its 22 activation energies are 30 kJ/mol (51%) too low on average. No molecule tested an oxidation, fluoride's attack on Si, or any bond of Si or Ge but Si–O, and nothing tested HfO₂, ZrO₂, a low-k film or any III–V compound but AlN. For Si–O bonds, ωB97M-V's barriers are 13 kJ/mol (19%) too high on average for four methylsiloxanes with H₃O⁺ and OH⁻, but 30 (30%) too low against six etch rates of silica. Water's own path also runs in such a bath, so a barrier above water's doesn't mean that this etchant slows the step. In our own tests, three new searches in place of the one, with an earlier and less thorough way of following them up, moved 102 barriers by 4 kJ/mol (6%) on average, 13 of them by over 10, and by at most 26. Converging and vibrating the structures again in a triple-zeta basis on every atom moved 21 smaller cases' barriers by 1.2 kJ/mol (1.4%) on average, and by at most 4. The forces leave out the grid's response. Adding it, on a finer grid, moved 34 structures' free energies by 0.3 kJ/mol on average (0.4% of a typical barrier), and by at most 3.", "separate_reactants": {"about": "The zero of every level is the cluster alone at 1 mol/L, and the etchant together with its waters at 1 mol/L, each in the continuum.", "cluster": {"centre": "Si2", "centre's_charge": 2.03, "centre's_neighbours": [{"atoms": "Si2–O5", "group": "O(Si), which leaves", "length_ang": 1.601, "bond_order": 0.75, "charge": -1.02, "hydrogen_bonds_accepted": 0}, {"atoms": "Si2–O1", "group": "OH", "length_ang": 1.622, "bond_order": 0.77, "charge": -0.91, "hydrogen_bonds_accepted": 0, "angle_from_the_leaving_atom": 113}, {"atoms": "Si2–O3", "group": "OH", "length_ang": 1.62, "bond_order": 0.77, "charge": -0.91, "hydrogen_bonds_accepted": 0, "angle_from_the_leaving_atom": 109}, {"atoms": "Si2–F4", "group": "F", "length_ang": 1.611, "bond_order": 0.62, "charge": -0.59, "hydrogen_bonds_accepted": 0, "angle_from_the_leaving_atom": 107}], "highest_filled_eV": -11.373, "lowest_empty_eV": 0.613, "imaginary_modes_counted_as_real_per_cm": ["38i"]}, "etchant_with_its_waters": {"molecules": "H₂PO₄⁻ + 4 H₂O", "highest_filled_eV": -10.223}}, "mechanism": "associative: the centre takes a new group, and the bond breaks afterwards", "lowest_path_found": [{"point": "the reactants' complex", "molecules": "Si₂H₅O₃F + H₂PO₄⁻ + 4 H₂O", "free_energy_at_25_C_kJ_per_mol": {"ωB97M-V": -2.1, "PBE0-D3(BJ)": -10.0, "r²SCAN-D4": -11.1, "LC-ωPBE-D3(BJ)": -4.5, "ωB97M-V in C-PCM": -7.8}, "energy_without_thermal_terms_by_ωB97M-V_kJ_per_mol": -60.9, "centre": "Si2", "centre's_charge": 1.99, "centre's_neighbours": [{"atoms": "Si2–O5", "group": "O(Si), which leaves", "length_ang": 1.612, "bond_order": 0.74, "charge": -1.02, "hydrogen_bonds_accepted": 0}, {"atoms": "Si2–O1", "group": "OH", "length_ang": 1.615, "bond_order": 0.8, "charge": -0.94, "hydrogen_bonds_accepted": 0, "angle_from_the_leaving_atom": 114}, {"atoms": "Si2–O3", "group": "OH", "length_ang": 1.623, "bond_order": 0.77, "charge": -0.93, "hydrogen_bonds_accepted": 1, "angle_from_the_leaving_atom": 109}, {"atoms": "Si2–F4", "group": "F", "length_ang": 1.613, "bond_order": 0.62, "charge": -0.59, "hydrogen_bonds_accepted": 0, "angle_from_the_leaving_atom": 104}]}, {"point": "saddle 1", "what": "Between the two ends of its descents, Si2–O13 forms.", "unstable_mode_per_cm": "140i", "that_mode_mostly_changes": ["Si2–O13"], "free_energy_at_25_C_kJ_per_mol": {"ωB97M-V": 38.5, "PBE0-D3(BJ)": 40.7, "r²SCAN-D4": 34.9, "LC-ωPBE-D3(BJ)": 41.9, "ωB97M-V in C-PCM": 37.9}, "energy_without_thermal_terms_by_ωB97M-V_kJ_per_mol": -27.4, "centre": "Si2", "centre's_charge": 1.94, "centre's_neighbours": [{"atoms": "Si2–O5", "group": "O(Si), which leaves", "length_ang": 1.634, "bond_order": 0.71, "charge": -1.02, "hydrogen_bonds_accepted": 0}, {"atoms": "Si2–O1", "group": "OH", "length_ang": 1.642, "bond_order": 0.74, "charge": -0.89, "hydrogen_bonds_accepted": 1, "angle_from_the_leaving_atom": 117}, {"atoms": "Si2–O3", "group": "OH", "length_ang": 1.632, "bond_order": 0.77, "charge": -0.91, "hydrogen_bonds_accepted": 1, "angle_from_the_leaving_atom": 120}, {"atoms": "Si2–F4", "group": "F", "length_ang": 1.654, "bond_order": 0.55, "charge": -0.62, "hydrogen_bonds_accepted": 0, "angle_from_the_leaving_atom": 98}, {"atoms": "Si2–O13", "group": "OH₂", "length_ang": 2.276, "bond_order": 0.22, "charge": -0.74, "hydrogen_bonds_accepted": 0, "angle_from_the_leaving_atom": 80}]}, {"point": "intermediate 1", "what": "an adduct", "molecules": "Si₂H₇O₄F + H₂PO₄⁻ + 3 H₂O", "free_energy_at_25_C_kJ_per_mol": {"ωB97M-V": 25.0, "PBE0-D3(BJ)": 24.6, "r²SCAN-D4": 20.5, "LC-ωPBE-D3(BJ)": 22.6, "ωB97M-V in C-PCM": 24.1}, "energy_without_thermal_terms_by_ωB97M-V_kJ_per_mol": -37.5, "centre": "Si2", "centre's_charge": 1.92, "centre's_neighbours": [{"atoms": "Si2–O5", "group": "O(Si), which leaves", "length_ang": 1.653, "bond_order": 0.69, "charge": -1.02, "hydrogen_bonds_accepted": 0}, {"atoms": "Si2–O1", "group": "OH", "length_ang": 1.657, "bond_order": 0.72, "charge": -0.9, "hydrogen_bonds_accepted": 1, "angle_from_the_leaving_atom": 122}, {"atoms": "Si2–O3", "group": "OH₂", "length_ang": 1.874, "bond_order": 0.41, "charge": -0.73, "hydrogen_bonds_accepted": 0, "angle_from_the_leaving_atom": 87}, {"atoms": "Si2–F4", "group": "F", "length_ang": 1.704, "bond_order": 0.51, "charge": -0.64, "hydrogen_bonds_accepted": 0, "angle_from_the_leaving_atom": 93}, {"atoms": "Si2–O7", "group": "OH", "length_ang": 1.683, "bond_order": 0.67, "charge": -0.87, "hydrogen_bonds_accepted": 1, "angle_from_the_leaving_atom": 119}]}, {"point": "saddle 2", "what": "Between the two ends of its descents, H25 moves from O13 to O8.", "unstable_mode_per_cm": "586i", "that_mode_mostly_changes": ["O13–H25", "O8–H25"], "free_energy_at_25_C_kJ_per_mol": {"ωB97M-V": 31.0, "PBE0-D3(BJ)": 26.2, "r²SCAN-D4": 19.7, "LC-ωPBE-D3(BJ)": 28.1, "ωB97M-V in C-PCM": 26.5}, "energy_without_thermal_terms_by_ωB97M-V_kJ_per_mol": -29.5, "note": "By ωB97M-V, with the thermal terms, it lies under a neighbouring minimum, and so is no barrier from that side.", "centre": "Si2", "centre's_charge": 1.91, "centre's_neighbours": [{"atoms": "Si2–O5", "group": "O(Si), which leaves", "length_ang": 1.663, "bond_order": 0.68, "charge": -1.02, "hydrogen_bonds_accepted": 0}, {"atoms": "Si2–O1", "group": "OH", "length_ang": 1.673, "bond_order": 0.69, "charge": -0.88, "hydrogen_bonds_accepted": 1, "angle_from_the_leaving_atom": 119}, {"atoms": "Si2–O3", "group": "OH", "length_ang": 1.682, "bond_order": 0.68, "charge": -0.89, "hydrogen_bonds_accepted": 1, "angle_from_the_leaving_atom": 123}, {"atoms": "Si2–F4", "group": "F", "length_ang": 1.705, "bond_order": 0.49, "charge": -0.64, "hydrogen_bonds_accepted": 0, "angle_from_the_leaving_atom": 92}, {"atoms": "Si2–O13", "group": "OH", "length_ang": 1.836, "bond_order": 0.47, "charge": -0.8, "hydrogen_bonds_accepted": 1, "angle_from_the_leaving_atom": 88}], "other_changing_bonds": [{"atoms": "O8–H25", "length_ang": 1.183, "bond_order": 0.44}, {"atoms": "O13–H25", "length_ang": 1.226, "bond_order": 0.4}]}, {"point": "intermediate 2", "what": "an adduct", "molecules": "Si₂H₆O₄F⁻ + H₃PO₄ + 3 H₂O", "free_energy_at_25_C_kJ_per_mol": {"ωB97M-V": 31.7, "PBE0-D3(BJ)": 28.9, "r²SCAN-D4": 25.5, "LC-ωPBE-D3(BJ)": 27.8, "ωB97M-V in C-PCM": 22.5}, "energy_without_thermal_terms_by_ωB97M-V_kJ_per_mol": -34.2, "centre": "Si2", "centre's_charge": 1.9, "centre's_neighbours": [{"atoms": "Si2–O5", "group": "O(Si), which leaves", "length_ang": 1.783, "bond_order": 0.5, "charge": -1.0, "hydrogen_bonds_accepted": 1}, {"atoms": "Si2–O1", "group": "OH", "length_ang": 1.682, "bond_order": 0.67, "charge": -0.87, "hydrogen_bonds_accepted": 1, "angle_from_the_leaving_atom": 90}, {"atoms": "Si2–O3", "group": "OH", "length_ang": 1.693, "bond_order": 0.65, "charge": -0.88, "hydrogen_bonds_accepted": 1, "angle_from_the_leaving_atom": 91}, {"atoms": "Si2–F4", "group": "F", "length_ang": 1.718, "bond_order": 0.49, "charge": -0.66, "hydrogen_bonds_accepted": 0, "angle_from_the_leaving_atom": 179}, {"atoms": "Si2–O13", "group": "OH", "length_ang": 1.674, "bond_order": 0.7, "charge": -0.9, "hydrogen_bonds_accepted": 0, "angle_from_the_leaving_atom": 89}]}, {"point": "saddle 3", "what": "Between the two ends of its descents, Si2–O5 breaks and H25 moves from O8 to O5.", "unstable_mode_per_cm": "145i", "that_mode_mostly_changes": ["Si2–O5"], "free_energy_at_25_C_kJ_per_mol": {"ωB97M-V": 47.0, "PBE0-D3(BJ)": 47.1, "r²SCAN-D4": 42.7, "LC-ωPBE-D3(BJ)": 48.7, "ωB97M-V in C-PCM": 47.1}, "energy_without_thermal_terms_by_ωB97M-V_kJ_per_mol": -18.9, "centre": "Si2", "centre's_charge": 1.95, "centre's_neighbours": [{"atoms": "Si2–O5", "group": "OH(Si), which leaves", "length_ang": 2.276, "bond_order": 0.2, "charge": -0.89, "hydrogen_bonds_accepted": 0}, {"atoms": "Si2–O1", "group": "OH", "length_ang": 1.637, "bond_order": 0.74, "charge": -0.89, "hydrogen_bonds_accepted": 1, "angle_from_the_leaving_atom": 85}, {"atoms": "Si2–O3", "group": "OH", "length_ang": 1.649, "bond_order": 0.72, "charge": -0.89, "hydrogen_bonds_accepted": 1, "angle_from_the_leaving_atom": 83}, {"atoms": "Si2–F4", "group": "F", "length_ang": 1.643, "bond_order": 0.57, "charge": -0.62, "hydrogen_bonds_accepted": 0, "angle_from_the_leaving_atom": 178}, {"atoms": "Si2–O13", "group": "OH", "length_ang": 1.642, "bond_order": 0.74, "charge": -0.89, "hydrogen_bonds_accepted": 0, "angle_from_the_leaving_atom": 79}], "other_changing_bonds": [{"atoms": "O5–H25", "length_ang": 1.031, "bond_order": 0.64}, {"atoms": "O8–H25", "length_ang": 1.494, "bond_order": 0.2}]}, {"point": "the products' complex", "molecules": "SiH₃O₃F + H₂PO₄⁻ + SiH₄O + 3 H₂O", "free_energy_at_25_C_kJ_per_mol": {"ωB97M-V": 14.2, "PBE0-D3(BJ)": 6.8, "r²SCAN-D4": 6.6, "LC-ωPBE-D3(BJ)": 12.4, "ωB97M-V in C-PCM": 14.9}, "energy_without_thermal_terms_by_ωB97M-V_kJ_per_mol": -43.8, "centre": "Si2", "centre's_charge": 2.0, "centre's_neighbours": [{"atoms": "Si2–O5", "group": "OH(Si), which leaves", "length_ang": 3.513, "bond_order": 0, "charge": -0.9, "hydrogen_bonds_accepted": 1}, {"atoms": "Si2–O1", "group": "OH", "length_ang": 1.633, "bond_order": 0.74, "charge": -0.9, "hydrogen_bonds_accepted": 1}, {"atoms": "Si2–O3", "group": "OH", "length_ang": 1.62, "bond_order": 0.78, "charge": -0.94, "hydrogen_bonds_accepted": 0}, {"atoms": "Si2–F4", "group": "F", "length_ang": 1.608, "bond_order": 0.62, "charge": -0.59, "hydrogen_bonds_accepted": 0}, {"atoms": "Si2–O13", "group": "OH", "length_ang": 1.618, "bond_order": 0.79, "charge": -0.94, "hydrogen_bonds_accepted": 0}]}], "barrier": {"at_25_C_kJ_per_mol": {"ωB97M-V": 49.1, "PBE0-D3(BJ)": 57.1, "r²SCAN-D4": 53.8, "LC-ωPBE-D3(BJ)": 53.3, "ωB97M-V in C-PCM": 54.9}, "range_over_the_methods_kJ_per_mol": 8.0, "that_range_as_percent_of_ωB97M-V's_barrier": 16, "by_ωB97M-V_it_runs": "from the reactants' complex to saddle 3", "its_parts_by_ωB97M-V_kJ_per_mol": {"energy_in_a_vacuum": 101.6, "the_continuum": -59.6, "zero_point_energy": 0.6, "thermal_enthalpy": -3.6, "minus_T_times_entropy": 10.1}, "the_same_rise_by_the_structures'_B3LYP-D4_kJ_per_mol": 56.9}, "rates": [{"celsius": 25, "barrier_by_ωB97M-V_kJ_per_mol": 49.1, "log10_of_the_rate_per_second_with_1_mol_per_L_of_etchant": {"ωB97M-V": 4.2, "PBE0-D3(BJ)": 2.8, "r²SCAN-D4": 3.4, "LC-ωPBE-D3(BJ)": 3.5, "ωB97M-V in C-PCM": 3.2}, "log10_of_the_dilute_rate_constant_from_the_separate_reactants_by_ωB97M-V_L_per_mol_s": 4.6}, {"celsius": 80, "barrier_by_ωB97M-V_kJ_per_mol": 58.4, "log10_of_the_rate_per_second_with_1_mol_per_L_of_etchant": {"ωB97M-V": 4.2, "PBE0-D3(BJ)": 4.2, "r²SCAN-D4": 4.7, "LC-ωPBE-D3(BJ)": 4.0, "ωB97M-V in C-PCM": 4.2}}, {"celsius": 160, "barrier_by_ωB97M-V_kJ_per_mol": 74.9, "log10_of_the_rate_per_second_with_1_mol_per_L_of_etchant": {"ωB97M-V": 3.9, "PBE0-D3(BJ)": 3.9, "r²SCAN-D4": 4.4, "LC-ωPBE-D3(BJ)": 3.7, "ωB97M-V in C-PCM": 3.9}}], "another_path": {"mechanism": "associative: the centre takes a new group, and the bond breaks afterwards", "points": ["the reactants' complex", "saddle 1", "intermediate 1", "saddle 2", "intermediate 2", {"point": "saddle 4", "what": "Between the two ends of its descents, H25 moves from O8 to O5.", "unstable_mode_per_cm": "514i", "that_mode_mostly_changes": ["O8–H25", "O5–H25"], "free_energy_at_25_C_kJ_per_mol": {"ωB97M-V": 35.1, "PBE0-D3(BJ)": 32.1, "r²SCAN-D4": 26.2, "LC-ωPBE-D3(BJ)": 31.4, "ωB97M-V in C-PCM": 28.8}, "energy_without_thermal_terms_by_ωB97M-V_kJ_per_mol": -24.8, "note": "By ωB97M-V, with the thermal terms, it lies under a neighbouring minimum, and so is no barrier from that side.", "centre": "Si2", "centre's_charge": 1.91, "centre's_neighbours": [{"atoms": "Si2–O5", "group": "OH(Si), which leaves", "length_ang": 1.857, "bond_order": 0.42, "charge": -0.91, "hydrogen_bonds_accepted": 0}, {"atoms": "Si2–O1", "group": "OH", "length_ang": 1.678, "bond_order": 0.67, "charge": -0.88, "hydrogen_bonds_accepted": 1, "angle_from_the_leaving_atom": 88}, {"atoms": "Si2–O3", "group": "OH", "length_ang": 1.668, "bond_order": 0.7, "charge": -0.9, "hydrogen_bonds_accepted": 1, "angle_from_the_leaving_atom": 92}, {"atoms": "Si2–F4", "group": "F", "length_ang": 1.705, "bond_order": 0.51, "charge": -0.65, "hydrogen_bonds_accepted": 0, "angle_from_the_leaving_atom": 178}, {"atoms": "Si2–O13", "group": "OH", "length_ang": 1.666, "bond_order": 0.71, "charge": -0.9, "hydrogen_bonds_accepted": 0, "angle_from_the_leaving_atom": 86}], "other_changing_bonds": [{"atoms": "O5–H25", "length_ang": 1.174, "bond_order": 0.44}, {"atoms": "O8–H25", "length_ang": 1.234, "bond_order": 0.39}]}, {"point": "intermediate 3", "what": "an adduct", "molecules": "Si₂H₇O₄F + H₂PO₄⁻ + 3 H₂O", "free_energy_at_25_C_kJ_per_mol": {"ωB97M-V": 40.0, "PBE0-D3(BJ)": 38.7, "r²SCAN-D4": 34.4, "LC-ωPBE-D3(BJ)": 37.7, "ωB97M-V in C-PCM": 35.4}, "energy_without_thermal_terms_by_ωB97M-V_kJ_per_mol": -26.5, "centre": "Si2", "centre's_charge": 1.92, "centre's_neighbours": [{"atoms": "Si2–O5", "group": "OH(Si), which leaves", "length_ang": 1.914, "bond_order": 0.37, "charge": -0.86, "hydrogen_bonds_accepted": 0}, {"atoms": "Si2–O1", "group": "OH", "length_ang": 1.67, "bond_order": 0.69, "charge": -0.88, "hydrogen_bonds_accepted": 1, "angle_from_the_leaving_atom": 87}, {"atoms": "Si2–O3", "group": "OH", "length_ang": 1.66, "bond_order": 0.71, "charge": -0.9, "hydrogen_bonds_accepted": 1, "angle_from_the_leaving_atom": 91}, {"atoms": "Si2–F4", "group": "F", "length_ang": 1.692, "bond_order": 0.52, "charge": -0.64, "hydrogen_bonds_accepted": 0, "angle_from_the_leaving_atom": 177}, {"atoms": "Si2–O13", "group": "OH", "length_ang": 1.661, "bond_order": 0.71, "charge": -0.89, "hydrogen_bonds_accepted": 0, "angle_from_the_leaving_atom": 84}]}, {"point": "saddle 5", "what": "Between the two ends of its descents, Si2–O5 breaks.", "unstable_mode_per_cm": "107i", "that_mode_mostly_changes": ["Si2–O5"], "free_energy_at_25_C_kJ_per_mol": {"ωB97M-V": 48.9, "PBE0-D3(BJ)": 50.4, "r²SCAN-D4": 45.0, "LC-ωPBE-D3(BJ)": 51.4, "ωB97M-V in C-PCM": 46.5}, "energy_without_thermal_terms_by_ωB97M-V_kJ_per_mol": -18.7, "centre": "Si2", "centre's_charge": 1.95, "centre's_neighbours": [{"atoms": "Si2–O5", "group": "OH(Si), which leaves", "length_ang": 2.321, "bond_order": 0.18, "charge": -0.88, "hydrogen_bonds_accepted": 0}, {"atoms": "Si2–O1", "group": "OH", "length_ang": 1.645, "bond_order": 0.73, "charge": -0.9, "hydrogen_bonds_accepted": 1, "angle_from_the_leaving_atom": 81}, {"atoms": "Si2–O3", "group": "OH", "length_ang": 1.634, "bond_order": 0.76, "charge": -0.9, "hydrogen_bonds_accepted": 1, "angle_from_the_leaving_atom": 85}, {"atoms": "Si2–F4", "group": "F", "length_ang": 1.649, "bond_order": 0.57, "charge": -0.62, "hydrogen_bonds_accepted": 0, "angle_from_the_leaving_atom": 177}, {"atoms": "Si2–O13", "group": "OH", "length_ang": 1.642, "bond_order": 0.74, "charge": -0.89, "hydrogen_bonds_accepted": 0, "angle_from_the_leaving_atom": 77}]}, "the products' complex"], "barrier_at_25_C_kJ_per_mol": {"ωB97M-V": 51.0, "PBE0-D3(BJ)": 60.4, "r²SCAN-D4": 56.1, "LC-ωPBE-D3(BJ)": 55.9, "ωB97M-V in C-PCM": 54.3}}, "net_reaction": {"about": "That bond's reaction with the neutral reagent, between separate molecules in the continuum with no explicit water, each at 1 mol/L but for water, which is pure. Against eight measured equilibria, ωB97M-V's net reactions are 28 kJ/mol (109%) too favourable for the four in which HF replaces a borate's OH, and 6 (47%) off on average for the rest.", "smiles": "O + O[Si](O)(F)O[SiH3] >> O[SiH3] + O[Si](O)(O)F", "free_energy_at_25_C_kJ_per_mol": {"ωB97M-V": 3.5, "PBE0-D3(BJ)": 3.8, "r²SCAN-D4": 2.5, "LC-ωPBE-D3(BJ)": 5.3, "CCSD(T)": 6.0, "ωB97M-V in C-PCM": 4.3}, "energy_without_thermal_terms_by_ωB97M-V_kJ_per_mol": 18.3}, "starts_in_the_search": 10812, "series": ["Si–OSiH₃, with OH or F on the centre, in which what changes is the number of F groups on the centre", "Si(OH)₂F–OSiH₃ with each etchant"], "structures_ang": {"the separate cluster": ["O -0.941 -0.602 2.108", "Si -0.196 0.343 1.020", "O 1.367 0.497 1.417", "F -0.907 1.789 1.046", "O -0.298 -0.211 -0.478", "Si 0.208 -0.415 -2.037", "H -1.900 -0.738 2.070", "H 1.624 0.772 2.311", "H -0.472 0.583 -2.893", "H -0.159 -1.785 -2.459", "H 1.676 -0.231 -2.105"], "the reactants' complex": ["O 0.374 1.840 -1.820", "Si -1.219 1.624 -1.655", "O -1.622 0.840 -0.293", "F -1.871 3.099 -1.638", "O -1.911 0.896 -2.916", "Si -2.066 -0.338 -3.995", "O 1.066 -1.675 -2.167", "O 2.672 0.157 2.006", "P 1.420 0.005 1.059", "O 1.007 -1.524 1.262", "O 0.274 0.895 1.505", "O 1.875 0.242 -0.364", "O -0.444 0.802 4.109", "O 2.123 0.039 4.558", "O -1.023 -2.001 -0.406", "H 0.989 1.260 -1.277", "H -0.963 0.899 0.469", "H -2.960 0.120 -5.082", "H -0.735 -0.686 -4.548", "H -2.651 -1.519 -3.320", "H 2.136 -0.871 4.895", "H 0.981 -1.256 -3.036", "H -0.248 0.881 3.138", "H 2.480 0.085 3.000", "H 1.431 -0.974 -1.575", "H -0.639 1.704 4.404", "H 1.165 0.298 4.534", "H -0.408 -1.953 -1.177", "H -1.437 -1.116 -0.380", "H 0.205 -1.775 0.709"], "saddle 1": ["O 1.408 -0.059 -0.523", "Si 0.463 1.279 -0.640", "O -0.719 1.492 0.464", "F 1.552 2.320 0.043", "O 0.352 1.995 -2.104", "Si 0.993 3.280 -2.915", "O -3.056 0.209 0.701", "O -1.941 -2.086 -0.154", "P -0.964 -2.994 0.554", "O -0.790 -2.571 2.075", "O 0.461 -2.628 -0.149", "O -1.203 -4.465 0.513", "O -1.044 -0.095 -1.651", "O -0.002 -0.159 2.708", "O 2.647 -0.398 1.947", "H 2.360 -0.223 1.022", "H -1.605 1.040 0.425", "H 0.671 4.548 -2.216", "H 0.391 3.292 -4.268", "H 2.465 3.141 -3.027", "H -2.726 -0.703 0.502", "H 1.206 -3.165 0.169", "H -0.521 -1.611 2.262", "H 0.992 -0.950 -0.532", "H -1.352 -0.898 -1.144", "H -0.707 -0.421 -2.498", "H -0.295 0.493 2.039", "H 0.975 -0.214 2.574", "H -3.246 0.213 1.651", "H 3.235 0.339 2.174"], "intermediate 1": ["O -0.958 1.441 0.560", "Si -0.725 -0.134 1.021", "O 1.078 -0.018 0.525", "F -2.363 -0.276 1.470", "O -0.182 -0.536 2.530", "Si -0.880 -0.997 3.948", "O -0.883 -1.343 -0.139", "O 1.744 -0.384 -4.269", "P 0.887 -0.075 -3.089", "O -0.344 0.803 -3.603", "O 1.542 0.629 -1.908", "O 0.255 -1.448 -2.557", "O 2.550 -2.113 1.192", "O 0.881 2.968 -0.729", "O -2.239 1.496 -1.881", "H -0.198 1.981 0.226", "H 1.634 -0.811 0.781", "H 0.220 -1.256 4.907", "H -1.754 0.071 4.490", "H -1.674 -2.239 3.774", "H -1.780 -1.704 -0.206", "H -0.166 -1.400 -1.653", "H -1.023 1.072 -2.913", "H 1.281 0.200 -0.451", "H 2.464 -2.810 0.522", "H 2.207 -2.514 2.007", "H 1.668 3.267 -0.249", "H 1.189 2.201 -1.274", "H -2.563 2.391 -2.063", "H -1.867 1.536 -0.968"], "saddle 2": ["O 0.864 0.190 -0.628", "Si -0.257 1.411 -0.859", "O -1.341 1.756 0.380", "F 0.838 2.527 -0.179", "O -0.276 2.216 -2.313", "Si 0.511 3.530 -2.915", "O 2.016 -2.837 1.365", "O -2.373 -1.670 -0.375", "P -1.494 -2.660 0.409", "O -1.408 -2.222 1.928", "O -0.032 -2.449 -0.197", "O -1.954 -4.073 0.353", "O -1.498 0.244 -1.545", "O -0.577 0.159 2.579", "O 2.063 -0.138 1.758", "H 1.747 0.098 0.847", "H -2.229 1.393 0.245", "H 0.171 4.760 -2.158", "H 0.065 3.695 -4.320", "H 1.982 3.338 -2.900", "H 1.794 -3.302 2.186", "H 0.736 -2.689 0.420", "H -1.094 -1.276 2.130", "H 0.522 -0.724 -0.700", "H -1.915 -0.738 -0.942", "H -1.374 0.024 -2.480", "H -0.873 0.796 1.892", "H 0.399 0.113 2.458", "H 2.148 -1.891 1.625", "H 2.836 0.419 1.936"], "intermediate 2": ["O 0.962 0.106 -0.770", "Si 0.047 1.515 -0.673", "O -0.949 1.705 0.683", "F 1.301 2.299 0.202", "O -1.274 0.701 -1.550", "Si -1.727 0.815 -3.129", "O 2.361 -0.369 3.052", "O -2.246 -1.312 -0.280", "P -1.252 -2.519 -0.079", "O -0.803 -2.472 1.434", "O -0.001 -2.230 -0.983", "O -1.851 -3.837 -0.384", "O 0.118 2.668 -1.885", "O -0.347 -0.152 2.564", "O 3.318 -0.223 0.504", "H 1.838 0.088 -0.304", "H -1.872 1.473 0.506", "H -2.410 2.098 -3.424", "H -2.686 -0.291 -3.377", "H -0.576 0.655 -4.052", "H 1.386 -0.291 2.923", "H 2.494 -1.247 3.442", "H -0.634 -1.561 1.839", "H 0.406 -1.283 -0.910", "H -1.882 -0.507 -0.794", "H 0.803 3.338 -1.753", "H -0.908 -0.019 3.343", "H -0.569 0.587 1.937", "H 3.917 0.539 0.461", "H 3.035 -0.274 1.453"], "saddle 3": ["O 1.066 0.676 -0.545", "Si 0.103 1.992 -0.697", "O -1.088 2.177 0.429", "F 1.151 3.081 -0.054", "O -1.395 0.542 -1.613", "Si -1.534 0.274 -3.248", "O 2.401 -2.404 1.252", "O -2.185 -1.272 -0.044", "P -1.189 -2.218 0.591", "O -0.966 -1.848 2.127", "O 0.216 -1.878 -0.126", "O -1.485 -3.681 0.528", "O -0.103 2.647 -2.189", "O -0.283 0.628 2.725", "O 2.353 0.281 1.847", "H 2.045 0.538 0.946", "H -1.946 1.784 0.210", "H -2.264 1.387 -3.894", "H -2.301 -0.984 -3.428", "H -0.199 0.121 -3.871", "H 2.230 -2.946 2.037", "H 1.029 -2.187 0.383", "H -0.738 -0.885 2.319", "H 0.667 -0.226 -0.537", "H -1.718 -0.204 -0.979", "H 0.432 3.432 -2.386", "H -0.619 1.227 2.026", "H 0.687 0.591 2.568", "H 2.506 -1.481 1.589", "H 3.127 0.833 2.036"], "the products' complex": ["O 2.542 0.358 0.325", "Si 2.209 1.339 -0.938", "O 1.943 0.450 -2.266", "F 3.528 2.190 -1.289", "O -0.550 -0.504 -2.092", "Si -1.825 0.356 -2.713", "O -3.450 -1.334 0.289", "O -0.719 -1.124 0.439", "P 0.164 -2.187 1.085", "O 0.462 -1.745 2.593", "O 1.582 -2.173 0.341", "O -0.343 -3.585 1.098", "O 1.055 2.417 -0.585", "O -0.758 1.462 1.119", "O 1.351 0.808 2.666", "H 2.232 0.612 1.237", "H 1.045 0.023 -2.305", "H -1.334 0.990 -3.959", "H -2.279 1.398 -1.760", "H -2.968 -0.537 -3.030", "H -3.621 -2.022 -0.370", "H -2.468 -1.305 0.367", "H 0.799 -0.815 2.696", "H 1.986 -1.267 0.277", "H -0.609 -0.799 -1.131", "H 0.313 2.134 0.019", "H -0.837 0.497 0.890", "H -1.659 1.807 1.206", "H 1.667 1.287 3.447", "H 0.541 1.270 2.343"], "saddle 4": ["O 1.691 -0.127 -0.385", "Si 0.813 1.207 -0.900", "O -0.333 1.792 0.162", "F 1.966 2.293 -0.270", "O -0.410 0.027 -1.647", "Si -0.871 -0.119 -3.248", "O 0.296 0.672 2.568", "O -1.486 -1.462 -0.091", "P -0.701 -2.427 0.822", "O -0.648 -1.792 2.279", "O 0.789 -2.470 0.277", "O -1.247 -3.803 0.932", "O 0.985 1.805 -2.446", "O -2.911 0.832 0.305", "O 2.998 0.234 2.010", "H 2.324 0.059 0.349", "H -1.263 1.472 0.096", "H 0.276 -0.478 -4.109", "H -1.527 1.113 -3.735", "H -1.854 -1.229 -3.257", "H 0.030 1.202 1.774", "H -0.049 1.144 3.341", "H -0.308 -0.850 2.355", "H 1.153 -1.569 -0.010", "H -0.913 -0.721 -0.893", "H 1.626 2.524 -2.539", "H -2.574 -0.091 0.324", "H -3.218 1.009 1.207", "H 3.263 -0.634 2.350", "H 2.098 0.386 2.380"], "intermediate 3": ["O 1.689 -0.116 -0.387", "Si 0.843 1.233 -0.890", "O -0.325 1.800 0.145", "F 1.985 2.317 -0.273", "O -0.414 0.020 -1.674", "Si -0.899 -0.084 -3.284", "O 0.288 0.695 2.578", "O -1.502 -1.524 -0.074", "P -0.719 -2.444 0.863", "O -0.681 -1.783 2.316", "O 0.790 -2.478 0.347", "O -1.217 -3.839 1.014", "O 0.988 1.792 -2.448", "O -2.855 0.780 0.296", "O 2.976 0.217 2.005", "H 2.314 0.052 0.361", "H -1.252 1.461 0.086", "H 0.242 -0.438 -4.152", "H -1.538 1.174 -3.718", "H -1.895 -1.180 -3.295", "H 0.027 1.223 1.783", "H -0.046 1.180 3.348", "H -0.340 -0.843 2.374", "H 1.134 -1.588 0.030", "H -0.859 -0.668 -1.000", "H 1.616 2.518 -2.572", "H -2.501 -0.142 0.302", "H -3.163 0.943 1.200", "H 3.234 -0.656 2.338", "H 2.082 0.379 2.384"], "saddle 5": ["O 1.770 0.081 -0.478", "Si 0.888 1.454 -0.680", "O -0.341 1.692 0.371", "F 1.927 2.552 -0.021", "O -0.549 -0.038 -1.729", "Si -1.465 0.343 -3.061", "O -2.654 0.406 0.658", "O -1.390 -1.840 -0.084", "P -0.376 -2.714 0.637", "O -0.234 -2.219 2.151", "O 1.055 -2.469 -0.040", "O -0.626 -4.183 0.671", "O 0.782 2.056 -2.204", "O 0.403 0.330 2.681", "O 3.039 0.001 1.877", "H 2.372 0.104 0.318", "H -1.222 1.230 0.312", "H -2.496 -0.715 -3.213", "H -0.617 0.376 -4.273", "H -2.141 1.650 -2.887", "H -3.362 0.542 0.011", "H -2.293 -0.496 0.463", "H -0.037 -1.251 2.294", "H 1.261 -1.518 -0.256", "H -0.874 -0.776 -1.120", "H 1.257 2.886 -2.362", "H 0.053 0.669 3.519", "H 0.072 0.937 1.979", "H 2.193 0.159 2.356", "H 3.607 0.751 2.108"]}, "run_times": ["search by a learned potential (OrbMol-v2) plus a model of solvation (30 atoms): 1,232 s on 32 vCPUs (AMD EPYC).", "convergence of saddles, with the descents to their ends, by B3LYP-D4 in C-PCM water, in PySCF, 5 runs (30 atoms): 675 to 1,254 s each on 16 vCPUs (AMD EPYC, Intel Xeon).", "relaxation of the lowest candidates by B3LYP-D4 in C-PCM water, in PySCF, 6 runs (30 atoms): 54 to 734 s each on 16 vCPUs (AMD EPYC, Intel Xeon).", "vibrations by B3LYP-D4 in C-PCM water, in PySCF, 10 runs (30 atoms): 808 to 1,018 s each on 32 vCPUs (AMD EPYC).", "search by a learned potential (OrbMol-v2) plus a model of solvation, 2 runs (11 to 19 atoms): 97 to 856 s each on 16 vCPUs (AMD EPYC).", "relaxation of the lowest candidates by B3LYP-D4 in C-PCM water, in PySCF, 4 runs (3 to 11 atoms): 17 to 236 s each on 4 vCPUs (AMD EPYC).", "vibrations by B3LYP-D4 in C-PCM water, in PySCF, 4 runs (3 to 11 atoms): 7 to 245 s each on 4 vCPUs (AMD EPYC).", "relaxation of the lowest candidates by B3LYP-D4 in C-PCM water, in PySCF (19 atoms): 188 s on 8 vCPUs (AMD EPYC).", "vibrations by B3LYP-D4 in C-PCM water, in PySCF (19 atoms): 264 s on 16 vCPUs (AMD EPYC).", "search by a learned potential (OrbMol-v2) plus a model of solvation, 3 runs (3 to 8 atoms): 10 to 142 s each on 4 vCPUs (AMD EPYC).", "def2-TZVPD single points in PySCF, in four functionals in SMD water, and in ωB97M-V also in C-PCM and a vacuum, 10 runs (30 atoms): 674 to 1,119 s each on 8 vCPUs (AMD EPYC, Intel Xeon).", "def2-TZVPD single points in PySCF, in four functionals in SMD water, and in ωB97M-V also in C-PCM and a vacuum, 5 runs (3 to 19 atoms): 18 to 377 s each on 4 vCPUs (AMD EPYC)."]}